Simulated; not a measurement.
{"film": "NbSi2", "face": "NbSi₂(10-12)", "precursor": "Nb(N(CH3)2)5", "co_reactants": ["Si2Cl6", "H2"], "about": "A calculated cycle of thermal atomic layer deposition (ALD), in growth on one face of the film itself, so it says nothing of nucleation on another material. Its values are calculated, and use a measurement only where they say so. The precursor and the process may never have been tried, and volatility wasn't calculated. * marks an adsorbed species, (g) a gas and (s) a solid. Formulas show which atoms are joined, and no multiple bonds.", "caveat": "In rev-vdW-DF2's tests of this slab with Cl, CO and an adatom, a finer k-mesh than the energies' moved an energy of adsorption by up to 0.006 eV (0.5%), a wider cell (where the site was the same) by 0.01 eV (1.0%), and more held layers by 0.03 eV (2.5%), where the percentages are of those energies' mean size.", "series": ["Thermal ALD on NbSi₂(10-12) with Si2Cl6 and then H2, in which the metal's precursor changes", "Thermal ALD on NbSi₂(10-12) from Nb(N(CH3)2)5, in which the co-reactant changes", "Thermal ALD from Nb(N(CH3)2)5 and Si2Cl6 and then H2, in which the film or its face changes"], "method": {"slab": "The slab was cut from the crystal at rev-vdW-DF2's lattice (a = 4.810, c = 6.607 Å), and is 7.6 Å thick, with its lowest 52% of atoms held and Si outermost. In rev-vdW-DF2 it had the lowest surface energy, by only 1 to 3%, of 24 endings of 6 low-index faces that aren't polar, each in its smallest cell, at chemical potentials midway between those of the film's equilibria with its two neighbouring solids.", "dft": "Plane-wave PAW DFT in our DFT code. Each adsorbed fragment and each step was calculated alone on a slab about 11 to 14 Å wide. Learned potentials proposed poses and paths, and rev-vdW-DF2 gave the structures and the adsorbates' harmonic vibrations. r²SCAN+rVV10, optB88-vdW and RPBE are single points on those. optB88-vdW is close kin to rev-vdW-DF2, so their agreement shows little. RPBE has no dispersion, and can leave a molecule unbound on those structures, which acts as a false barrier to its landing, so its kinetics means little for bulky precursors.", "network": "The steps were listed by rule: the loss of each ligand, the scissions of small fragments, chosen transfers of H and of ligands, and the ways to volatile products. A step outside that list may be faster. A metal complex or silane that any of our cycles doses is taken only in the pose in which it lands, even where a step makes it on the face. Some have a form that is lower by 0.2 to about 2 eV, so such a step can be far too slow. A larger ligand breaks down only by the one or two routes that a rough search with the learned potential PET-MAD found easiest, and takes H in one order. That choice matters: for one Ru precursor, adding other cycles' carbon fragments cut the growth 7 to 600 times, and the precursor's own deposition thousands of times.", "rates": "Harmonic transition-state theory, on the adsorbates' own modes less a saddle's lowest, with those under 50 cm⁻¹ raised to that, and ideal gases with their full entropy. There's no tunnelling, and equivalent paths count once. Diffusion and a molecule's landing in its adsorbed state are assumed to have no barrier. An atom joins or leaves a solid, with no barrier, as a bare adatom. On a flat face a lone one usually lies well above the solid, so the last ligand may leave more easily at a real step or island. A metal atom can also do so with one of the face's O, as at a kink, and in a further run with one halogen. Either can give etching, which may or may not be real. Where DFT's layers of a compound film's own elements, or of Al or Zn, gather into islands, atoms also pass straight between those and the solids, which can speed etching as well as growth, though a step's values are a lone adatom's. Other atoms first have to leave theirs.", "simulation": "Our own mean-field rate equations, with 15 sites a nm² and nothing fitted to measurements, ran from the clean face for up to 100 cycles. Residues can go on building up for thousands, so even a growth that isn't marked as still changing may later fall, or stop. By-products never return, one with a metal, Si or B but no C or H leaves no faster than its vapour pressure in that functional allows (where it isn't also a reactant, and the calculated solids and 100 Pa of O2 can make it up; RPBE's is often many powers of ten above the others', and can give false etching), and the face keeps its structure. In a cycle, residues stay on top and block the face, and a solid that their chemical potentials favour is only noted. The precursor was also run by itself, on the steps that all its cycles on this face share, and once more with its metal's carbides, nitrides, oxides and phosphides free to grow and one atomic layer of the film within reach. Any carbon of its own can also become graphite, with no barrier, in a third such run, and in no other. In those three its own O, and its N except on a nitride, are crowded as its other fragments are. No other solid has a surface of its own, so the model can miss the growth of an oxide that ends a real window. The cycles ended sooner only where they repeated exactly, or were very slow to integrate. Any others are marked as still changing if their deposit varied by over 5% plus 0.005 atoms a nm² in the last 30, unless they swing. A swing's mean can depend on the time steps. The metal and each calculated compound of the film's two elements can grow, with no barrier to nucleation or to mixing, though a bare metal atom reaches a compound only through its pure solid, and one atomic layer of the earlier film can react in each cycle, or in the whole of a reactant's run by itself. Many windows rest on that depth. Si or B that nothing takes up stays adsorbed, so its dose limits itself by assumption. Bare foreign adatoms that are under 1e-20 a site name no solid, unless the face also holds islands of them, or bare carbon chains.", "crowding": "A fragment's binding weakens as in DFT's layers of it, or of one with the same two or more atoms other than H, and steeply beyond the densest, which a small cell can make too sharp for a large ligand. Any other, and NH3, is raised by the layer's spreading pressure times its van der Waals footprint, and if it's volatile by at most its binding. Any attraction in DFT's layers is left out, unless single atoms gather into islands. A gas with a calculated vapour pressure counts as volatile above 1e-4 Pa, a sharp switch that can itself start or stop the growth. Only this cycle's own layers lend their curves, so another cycle on this face may crowd the same fragment differently. A molecule that may lie on top of the layer takes almost no room, so one that evaporates slowly can pile up past a layer. A metal complex's saddle is raised as its reactants are, and any other by the mean of its two sides. There are no hydrogen bonds between unlike species, so NH3 and H2O are hindered too much. In 5678 of our rev-vdW-DF2 calculations of a fragment or a saddle in a layer of another, made after this rule was chosen, the mean rise was 0.52 eV, and 0.80 eV by this rule, whose mean error was 0.50 eV (77% of the rises' mean size). 40% of those layers were of O, CO, Cl or F, and 75% on pure metals. A full layer can jam, since a step's products need their whole size in it, which can give a false lack of growth. Growth can be very sensitive to those sizes: making one residue 7% smaller cut one cycle's a hundredfold, and giving fragments that differ only in H their own sizes, in place of one, moved some onsets by over 200 K, in several functionals alike. The model also assumes that H crowds only H, that bare metal atoms crowd only each other, that a co-reactant's own O, N, halogen, Si, B, Al or Zn species crowd only each other (but for O beside a halide or oxide precursor), and that all the rest crowd each other. In DFT's layers those groups do crowd each other. The assumption stands in for a real layer's defects and for reactions on top of it, so the groups' amounts can add up to more than a real face holds. One further run has a single group. Where a layer was calculated in two cells, and its lone fragment binds more strongly in the wider one than in the narrower, that gain is left out, as is any smaller repulsion."}, "checks_against_measurements": ["This model missed our pass mark against published processes (70% of each outcome right, and temperatures within 50 K, better than guessing their median and 75% in order). So did an earlier version, whose cases guided its changes. It ran at its own doses, on flat faces, and is fitted to no case, but wasn't built blind to any. Growth counted, self-limited or not, at any temperature that the paper tried, unless one foreign solid stayed favoured. The figures are rev-vdW-DF2's. Its new cases are too few for a pass. Of 6 processes that grew the metal, it grew it in 3, but all of those are just old cases with one more dose. In 6 that grew an oxide or a nitride, it grew no metal, but nothing else either. For 7 precursors, its temperatures of decomposition were a mean 219 K from the published ones (42% of the absolute temperature; +162 K with its sign), or 120 K (23%; +40 K) if their carbon can become graphite, against 85 K for guessing their median. Many of the published ones are only upper bounds, and one is disputed. On the old cases, which are no test of the changes, it grew the metal in 19 of the 24 that did (RPBE in 4, and rev-vdW-DF2 in 2 if every adsorbate crowds every other), and wrongly in 3 of the 11 that didn't. It was off by 78 K (16%; +58 K) in 18 lowest reported temperatures of growth, against 47 K for guessing, and by 267 K (50%; +255 K) in 8 of decomposition, or 126 K (24%; +37 K) with graphite, against 86 K. Temperatures outside 50 to 650 °C count as those ends, and without graphite 9 of the 15 precursors didn't decompose below 650 °C. Most of the processes that grew the metal burn the ligands of Ru, Rh or Ir, and none confirms the model's growth from a chloride, or of a silicide or an aluminide.", "Against the tabulated enthalpies of 26 whole reactions of 12 precursors (halides, carbonyls and RuO₄), for each molecule of precursor, the mean absolute error was 1.57 eV (47% of the mean size) in rev-vdW-DF2, 1.59 (47%) in r²SCAN+rVV10, 1.94 (57%) in optB88-vdW and 1.76 (52%) in RPBE. Every one was too far uphill in every method, so the methods' spread doesn't show this error. VASP repeated three of them in all but RPBE, and was a further 0.05 to 0.36 eV uphill (2% to 13% of the error). In rev-vdW-DF2, 93 differences between them of over 0.3 eV (5.1 on average) were 15% off, and 95% had the right sign. So rev-vdW-DF2 missed our pass mark (0.5 eV and 15%). For 3 that burn two precursors' ligands, the mean absolute error was 5.53 eV (8.9% of the mean size) in rev-vdW-DF2, 4.46 (7.1%) in r²SCAN+rVV10, 5.67 (9.1%) in optB88-vdW and 4.88 (7.8%) in RPBE. So rev-vdW-DF2 missed our pass mark (the same).", "Against 15 barriers of small molecules on Ru, Rh, Ir and NiAl, derived from measurements (three are those of functionals that match molecular beams, one of them RPBE), the mean absolute error was 0.41 eV (46% of the mean size) in rev-vdW-DF2, 0.50 (55%) in r²SCAN+rVV10, 0.35 (39%) in optB88-vdW and 0.16 (18%) in RPBE. On average rev-vdW-DF2 put the 7 from the gas 0.56 eV (77%) too low, the 5 splittings on the surface 0.29 eV (31%) too low and the 3 recombinations 0.28 eV (22%) too high. In rev-vdW-DF2, 29 differences between them of over 0.2 eV (0.87 on average) were 58% off, and 86% had the right sign. So rev-vdW-DF2 missed our pass mark (0.2 eV and 25%, with differences under 50% off and 85% right in sign). RPBE met it. Trends between faces are barely tested. No measured case had a halogen, a precursor or a large ligand, or was on Mo or a silicide.", "Against 9 binding energies of H, O and small molecules on Ru, Rh and Ir, derived from measurements, the mean absolute error was 0.33 eV (29% of the mean size) in rev-vdW-DF2, 0.49 (43%) in r²SCAN+rVV10, 0.33 (29%) in optB88-vdW and 0.29 (25%) in RPBE. In rev-vdW-DF2, all of them were too strong. RPBE's error is mostly that of NH₃ and two alkanes, which it binds too weakly or not at all. So rev-vdW-DF2 missed our pass mark (0.2 eV and 25%, with differences under 50% off and 85% right in sign). Trends between faces are barely tested. No measured case had a halogen, a precursor or a large ligand, or was on Mo or a compound."], "this_network": {"fragments": 80, "steps": {"with a saddle": 121, "with an estimated top": 2, "dropped, since a fragment of theirs falls apart by itself": 1}, "layers": 18}, "how_steps_are_given": "All are for the bare face, and count from reactants that lie apart, so crowding changes them. A rate is the constant times each reactant's coverage, and a landing's is for one site at its dose's pressure. The lists of fastest steps rank only scissions, chosen transfers and desorption, and not additions or most other reverse steps, which may be faster.", "cycle": {"simulation": "rev-vdW-DF2's at 400 °C", "outcome": "self-limited growth, with solid C favoured", "its last cycle's balance for each Nb atom, to two figures, without traces but with side reactions, which an endless supply of gas can make huge": "Nb(N(CH3)2)5(g) + 1.3 Si2Cl6(g) → NbSi2(s) + 0.77 CH3NCH2(g) + 0.57 SiCl2(g) + 1.7 C2H4(g) + 0.38 C2H2(g) + 4.2 HCN(g) + 3.7 H2(g) + 0.086 CH4(g) + 6.6 HCl(g)", "route": "One closed route along that cycle's net flows, for one unit of NbSi2. Others run beside it, so its net reaction needn't be the balance. On balance this route takes up no H2.", "net": {"reaction": "Nb(N(CH3)2)5(g) + Si2Cl6(g) → NbSi2(s) + 5/2 C2H4(g) + 5 HCN(g) + 9/2 H2(g) + 6 HCl(g)", "electronic energy, and free energy at 200, 300 and 400 °C with each gas at 1 bar, in eV": {"rev-vdW-DF2": [15.68, 2.58, 0.3, -2.0], "r²SCAN+rVV10": [17.23, 4.14, 1.85, -0.44], "optB88-vdW": [16.06, 2.96, 0.67, -1.62], "RPBE": [12.62, -0.48, -2.76, -5.06]}, "by_other_methods": {"about": "Enthalpy at 298 K, partly from measurement. The gases and the solid's free atoms are in each method, in Gaussians, with rev-vdW-DF2's vibrations. It has no spin–orbit coupling, whose lowering of a heavy atom would put deposition further downhill. No rate or simulation uses it. Against the tabulated enthalpies of 12 reductions of gaseous halides and oxides by H₂, the mean absolute error was 0.46 eV (20% of the mean size) in ωB97M-V, 0.55 (23%) in ωB97M(2) and 0.35 (15%) in CCSD(T). So ωB97M-V missed our pass mark (0.5 eV and 15%). On the 26 reactions by which the slabs' methods were checked, the mean absolute error was 0.72 eV (21% of the mean size) in ωB97M-V, 0.85 (25%) in ωB97M(2) and 0.32 (9.4%) in CCSD(T). On the 3 that burn ligands, the mean absolute error was 1.68 eV (2.7% of the mean size) in ωB97M-V, 1.68 (2.7%) in ωB97M(2) and 0.32 (2.1%) in CCSD(T) (on the 1 that gave a value). No scored case had Rh or Ir.", "enthalpy_at_25_°C_eV": {"CCSD(T)": 11.87, "ωB97M-V": 12.44, "ωB97M(2)": 12.36}}}, "doses": [{"dose": "Nb(N(CH3)2)5", "sum": "Nb(N(CH3)2)5(g) + 2 Si* → NbSi2(s) + 5 HCN(g) + 45/4 H2(g) + 5/2 CHC*", "steps": [{"step": "Nb(N(CH3)2)5(g) → Nb(N(CH3)2)5*", "rev-vdW-DF2": [-0.97, 0.0, 3.7, 3.6, 3.6], "r²SCAN+rVV10": [-1.0, 0.0, 3.7, 3.6, 3.6], "optB88-vdW": [-1.18, 0.0, 3.7, 3.6, 3.6], "RPBE": [0.63, 0.63, -9.2, -7.8, -6.8]}, {"step": "Nb(N(CH3)2)5* → Nb(CH3NCH2)(N(CH3)2)4* + H*", "rev-vdW-DF2": [-0.88, 0.3, 11.5, 11.8, 12.1], "r²SCAN+rVV10": [-1.14, 0.23, 12.2, 12.5, 12.7], "optB88-vdW": [-0.7, 0.35, 10.9, 11.4, 11.8], "RPBE": [0.17, 0.17, 7.7, 7.9, 8.2], "bonds_at_the_saddle": "C–H 1.52 Å", "log10_prefactor": 14.5}, {"step": "Nb(CH3NCH2)(N(CH3)2)4* → Nb(N(CH3)2)4* + CH3NCH2*", "rev-vdW-DF2": [-1.29, 0.74, 5.3, 6.7, 7.6], "r²SCAN+rVV10": [-1.33, 0.64, 6.3, 7.5, 8.3], "optB88-vdW": [-1.24, 0.76, 5.1, 6.5, 7.5], "RPBE": [-1.2, 0.85, 4.1, 5.7, 6.8], "bonds_at_the_saddle": "Nb–C 2.70 Å", "log10_prefactor": 13.1}, {"step": "Nb(N(CH3)2)4* → Nb(N(CH3)2)3* + N(CH3)2*", "rev-vdW-DF2": [-2.06, 0.31, 9.6, 10.2, 10.6], "r²SCAN+rVV10": [-2.14, 0.35, 9.2, 9.9, 10.3], "optB88-vdW": [-1.91, 0.32, 9.5, 10.1, 10.6], "RPBE": [-2.11, 0.43, 8.4, 9.2, 9.7], "bonds_at_the_saddle": "Nb–N 2.94 Å", "log10_prefactor": 12.9}, {"step": "Nb(N(CH3)2)3* → Nb(N(CH3)2)2* + N(CH3)2*", "rev-vdW-DF2": [-0.46, 2.8, 4.6, 5.8], "r²SCAN+rVV10": [-0.51, 0.99, 3.0, 4.7, 6.0], "optB88-vdW": [-0.39, 0.99, 2.9, 4.7, 6.0], "RPBE": [-0.35, 1.14, 1.4, 3.4, 4.8], "bonds_at_the_saddle": "Nb–N 3.99 Å", "log10_prefactor": 13.5}, {"step": "Nb(N(CH3)2)2* → Nb(N(CH3)2)* + N(CH3)2*", "rev-vdW-DF2": [-0.22, 0.57, 8.5, 9.5, 10.2], "r²SCAN+rVV10": [-0.26, 0.65, 7.7, 8.9, 9.7], "optB88-vdW": [-0.18, 0.57, 8.5, 9.6, 10.3], "RPBE": [-0.34, 0.39, 10.4, 11.1, 11.6], "bonds_at_the_saddle": "Nb–N 3.94 Å", "log10_prefactor": 14.6}, {"step": "Nb(N(CH3)2)* → Nb* + N(CH3)2*", "rev-vdW-DF2": [0.18, 1.05, 0.4, 2.4, 3.8], "r²SCAN+rVV10": [-0.04, 1.16, -0.7, 1.5, 3.0], "optB88-vdW": [0.2, 1.05, 0.4, 2.4, 3.8], "RPBE": [0.62, 1.29, -2.1, 0.3, 2.0], "bonds_at_the_saddle": "Nb–N 3.98 Å", "log10_prefactor": 11.7}, {"step": "N(CH3)2* → CH3NCH2* + H*", "times": "4", "rev-vdW-DF2": [0.27, 1.36, 0.0, 2.3, 3.9], "r²SCAN+rVV10": [0.28, 1.52, -1.8, 0.8, 2.6], "optB88-vdW": [0.28, 1.45, -1.0, 1.4, 3.1], "RPBE": [0.38, 1.46, -1.1, 1.4, 3.1], "bonds_at_the_saddle": "C–H 1.50 Å", "log10_prefactor": 14.2}, {"step": "CH3NCH2* → CH3NCH* + H*", "times": "5", "rev-vdW-DF2": [-0.11, 0.61, 8.0, 8.9, 9.6], "r²SCAN+rVV10": [-0.13, 0.64, 7.8, 8.7, 9.4], "optB88-vdW": [-0.06, 0.71, 7.0, 8.1, 8.8], "RPBE": [-0.01, 0.78, 6.3, 7.5, 8.4], "bonds_at_the_saddle": "C–H 1.68 Å", "log10_prefactor": 14.3}, {"step": "CH3NCH* → CH3N* + CH*", "times": "5", "rev-vdW-DF2": [-1.03, 0.65, 7.0, 8.2, 8.9], "r²SCAN+rVV10": [-1.2, 0.68, 6.8, 7.9, 8.8], "optB88-vdW": [-1.1, 0.6, 7.6, 8.6, 9.3], "RPBE": [-0.94, 0.73, 6.2, 7.5, 8.4], "bonds_at_the_saddle": "C–N 2.11 Å", "log10_prefactor": 13.9}, {"step": "CH3N* → CH2N* + H*", "times": "5", "rev-vdW-DF2": [0.22, 0.91, 4.7, 6.2, 7.2], "r²SCAN+rVV10": [0.27, 0.98, 4.0, 5.5, 6.6], "optB88-vdW": [0.26, 0.96, 4.2, 5.7, 6.8], "RPBE": [0.41, 1.07, 3.0, 4.7, 6.0], "bonds_at_the_saddle": "C–H 1.66 Å", "log10_prefactor": 14.2}, {"step": "CH2N* → CH2* + N*", "times": "5", "rev-vdW-DF2": [-0.47, 0.91, 3.8, 5.4, 6.6], "r²SCAN+rVV10": [-0.59, 0.94, 3.5, 5.2, 6.3], "optB88-vdW": [-0.51, 0.89, 4.0, 5.6, 6.7], "RPBE": [-0.45, 0.92, 3.8, 5.4, 6.5], "bonds_at_the_saddle": "C–N 1.92 Å", "log10_prefactor": 13.5}, {"step": "CH2* → CH* + H*", "times": "5", "rev-vdW-DF2": [-0.16, 0.54, 8.4, 9.2, 9.8], "r²SCAN+rVV10": [-0.18, 0.64, 7.4, 8.4, 9.1], "optB88-vdW": [-0.17, 0.58, 8.0, 8.9, 9.5], "RPBE": [-0.1, 0.6, 7.8, 8.7, 9.4], "bonds_at_the_saddle": "C–H 1.62 Å", "log10_prefactor": 14.0}, {"step": "2 CH* → C2H2*", "times": "5/2", "rev-vdW-DF2": [0.37, 1.13, 1.4, 3.5, 5.0], "r²SCAN+rVV10": [0.37, 1.32, -0.6, 1.9, 3.6], "optB88-vdW": [0.4, 1.22, 0.5, 2.7, 4.3], "RPBE": [0.22, 1.16, 1.1, 3.3, 4.8], "bonds_at_the_saddle": "C–C 1.82 Å", "log10_prefactor": 13.4}, {"step": "C2H2* → CHC* + H*", "times": "5/2", "rev-vdW-DF2": [-0.17, 0.88, 5.1, 6.5, 7.5], "r²SCAN+rVV10": [-0.12, 1.09, 2.9, 4.7, 5.9], "optB88-vdW": [-0.15, 0.97, 4.1, 5.7, 6.8], "RPBE": [0.01, 1.08, 3.0, 4.8, 6.0], "bonds_at_the_saddle": "C–H 1.50 Å", "log10_prefactor": 14.2}, {"step": "CH* + N* → HCN*", "times": "5", "rev-vdW-DF2": [0.7, 1.63, -4.1, -1.1, 1.1], "r²SCAN+rVV10": [0.76, 1.8, -6.0, -2.6, -0.3], "optB88-vdW": [0.79, 1.72, -5.1, -1.9, 0.3], "RPBE": [0.65, 1.6, -3.8, -0.8, 1.2], "bonds_at_the_saddle": "C–N 1.78 Å", "log10_prefactor": 13.2}, {"step": "HCN* → HCN(g)", "times": "5", "rev-vdW-DF2": [2.18, 2.18, -5.1, -1.1, 1.6], "r²SCAN+rVV10": [2.31, 2.31, -6.4, -2.3, 0.7], "optB88-vdW": [2.12, 2.12, -4.5, -0.7, 2.0], "RPBE": [1.36, 1.36, 3.6, 6.0, 7.7], "log10_prefactor": 18.0}, {"step": "2 H* → H2*", "times": "45/4", "note": "Its top is the highest of several saddles.", "rev-vdW-DF2": [0.68, 1.35, -0.7, 1.9, 3.7], "r²SCAN+rVV10": [0.78, 1.51, -2.5, 0.4, 2.5], "optB88-vdW": [0.68, 1.31, -0.3, 2.2, 4.0], "RPBE": [0.61, 1.27, 0.1, 2.6, 4.3], "bonds_at_the_saddle": "H–H 0.77 Å", "log10_prefactor": 13.7}, {"step": "H2* → H2(g)", "times": "45/4", "rev-vdW-DF2": [0.23, 0.23, 13.0, 13.1, 13.1], "r²SCAN+rVV10": [0.3, 0.3, 12.4, 12.8, 13.1], "optB88-vdW": [0.16, 0.16, 13.0, 13.1, 13.1], "RPBE": [0.02, 0.02, 13.0, 13.1, 13.1], "log10_prefactor": 15.1}, {"step": "Nb* → Nb(s)", "reaction_energy_eV": {"rev-vdW-DF2": -0.3, "r²SCAN+rVV10": 0.05, "optB88-vdW": -0.34, "RPBE": -0.16}}, {"step": "1/2 Nb(s) + Si* → 1/2 NbSi2(s)", "times": "2", "reaction_energy_eV": {"rev-vdW-DF2": -0.68, "r²SCAN+rVV10": -0.78, "optB88-vdW": -0.56, "RPBE": -0.66}}]}, {"dose": "Si2Cl6", "sum": "Si2Cl6(g) → 2 SiCl* + 4 Cl*", "steps": [{"step": "Si2Cl6(g) → Si2Cl6*", "rev-vdW-DF2": [-0.52, 0.0, 4.7, 4.7, 4.4], "r²SCAN+rVV10": [-0.54, 0.0, 4.7, 4.7, 4.5], "optB88-vdW": [-0.67, 0.0, 4.7, 4.7, 4.6], "RPBE": [0.43, 0.43, -4.6, -3.6, -2.8]}, {"step": "Si2Cl6* → 2 SiCl3*", "note": "Its top isn't a converged saddle, but is held where a learned potential's was.", "rev-vdW-DF2": [-1.34, 0.3, 8.9, 9.5, 9.8], "r²SCAN+rVV10": [-1.13, 0.32, 8.7, 9.3, 9.7], "optB88-vdW": [-1.14, 0.35, 8.4, 9.0, 9.5], "RPBE": [-0.58, 0.64, 5.3, 6.5, 7.3], "log10_prefactor": 12.1}, {"step": "SiCl3* → SiCl2* + Cl*", "times": "2", "rev-vdW-DF2": [-0.39, 0.12, 11.2, 11.4, 11.6], "r²SCAN+rVV10": [-0.5, 0.15, 10.9, 11.1, 11.3], "optB88-vdW": [-0.38, 0.15, 10.9, 11.1, 11.3], "RPBE": [-0.44, 0.2, 10.4, 10.8, 11.0], "bonds_at_the_saddle": "Cl–Si 2.42 Å", "log10_prefactor": 12.5}, {"step": "SiCl2* → SiCl* + Cl*", "times": "2", "rev-vdW-DF2": [-0.88, 0.21, 10.2, 10.6, 10.9], "r²SCAN+rVV10": [-0.96, 0.3, 9.2, 9.8, 10.2], "optB88-vdW": [-0.76, 0.31, 9.1, 9.7, 10.1], "RPBE": [-0.69, 0.27, 9.6, 10.1, 10.4], "bonds_at_the_saddle": "Si–Cl 2.34 Å", "log10_prefactor": 12.4}]}, {"dose": "H2", "sum": "27/4 H2(g) + 2 SiCl* + 5/2 CHC* + 4 Cl* → 5/2 C2H4(g) + 6 HCl(g) + 2 Si*", "steps": [{"step": "H2(g) → H2*", "times": "27/4", "rev-vdW-DF2": [-0.23, 0.0, 5.5, 5.3, 5.2], "r²SCAN+rVV10": [-0.3, 0.0, 5.8, 5.7, 5.7], "optB88-vdW": [-0.16, 0.0, 4.9, 4.8, 4.7], "RPBE": [-0.02, 0.0, 3.3, 3.5, 3.6]}, {"step": "SiCl* → Cl* + Si*", "times": "2", "rev-vdW-DF2": [-0.1, 0.69, 5.3, 6.6, 7.5], "r²SCAN+rVV10": [-0.1, 0.89, 3.1, 4.8, 5.9], "optB88-vdW": [-0.16, 0.71, 5.1, 6.4, 7.3], "RPBE": [0.0, 0.83, 3.8, 5.3, 6.4], "bonds_at_the_saddle": "Si–Cl 2.62 Å", "log10_prefactor": 12.6}, {"step": "H2* → 2 H*", "times": "27/4", "note": "Its top is the highest of several saddles.", "rev-vdW-DF2": [-0.68, 0.67, 6.6, 7.8, 8.7], "r²SCAN+rVV10": [-0.78, 0.73, 6.0, 7.3, 8.3], "optB88-vdW": [-0.68, 0.63, 7.0, 8.2, 9.1], "RPBE": [-0.61, 0.65, 6.8, 8.0, 8.9], "bonds_at_the_saddle": "H–H 0.77 Å", "log10_prefactor": 13.7}, {"step": "CHC* + H* → C2H2*", "times": "5/2", "rev-vdW-DF2": [0.17, 1.05, 2.4, 4.3, 5.7], "r²SCAN+rVV10": [0.12, 1.21, 0.8, 3.0, 4.5], "optB88-vdW": [0.15, 1.13, 1.6, 3.7, 5.1], "RPBE": [-0.01, 1.07, 2.2, 4.2, 5.5], "bonds_at_the_saddle": "C–H 1.50 Å", "log10_prefactor": 13.6}, {"step": "C2H2* + H* → CH2CH*", "times": "5/2", "rev-vdW-DF2": [0.1, 0.74, 5.3, 6.7, 7.6], "r²SCAN+rVV10": [0.14, 0.93, 3.2, 5.0, 6.2], "optB88-vdW": [0.12, 0.78, 4.8, 6.3, 7.3], "RPBE": [0.02, 0.8, 4.7, 6.2, 7.2], "bonds_at_the_saddle": "C–H 1.47 Å", "log10_prefactor": 13.2}, {"step": "CH2CH* + H* → C2H4*", "times": "5/2", "rev-vdW-DF2": [0.17, 1.02, 2.5, 4.3, 5.6], "r²SCAN+rVV10": [0.25, 1.21, 0.4, 2.6, 4.2], "optB88-vdW": [0.12, 1.0, 2.7, 4.5, 5.8], "RPBE": [0.1, 1.0, 2.6, 4.4, 5.7], "bonds_at_the_saddle": "C–H 1.81 Å", "log10_prefactor": 13.3}, {"step": "C2H4* → C2H4(g)", "times": "5/2", "rev-vdW-DF2": [1.16, 1.16, 5.4, 7.4, 8.8], "r²SCAN+rVV10": [1.36, 1.36, 3.2, 5.7, 7.3], "optB88-vdW": [1.1, 1.1, 6.0, 7.9, 9.3], "RPBE": [0.48, 0.48, 12.6, 13.1, 13.1], "log10_prefactor": 17.6}, {"step": "Cl* + H* → HCl*", "times": "6", "rev-vdW-DF2": [1.67, 1.72, -4.6, -1.4, 0.9], "r²SCAN+rVV10": [1.86, 1.88, -6.3, -2.8, -0.3], "optB88-vdW": [1.62, 1.7, -4.4, -1.2, 1.0], "RPBE": [1.36, 1.48, -2.0, 0.8, 2.7], "bonds_at_the_saddle": "Cl–H 1.36 Å", "log10_prefactor": 13.7}, {"step": "HCl* → HCl(g)", "times": "6", "rev-vdW-DF2": [0.23, 0.23, 11.8, 12.1, 12.3], "r²SCAN+rVV10": [0.23, 0.23, 11.9, 12.1, 12.3], "optB88-vdW": [0.27, 0.27, 11.4, 11.8, 12.0], "RPBE": [-0.02, 0.0, 13.0, 13.1, 13.1], "log10_prefactor": 14.1}]}]}, "competing_reactions": {"fastest_steps_of_each_reactant_and_ligand": {"Nb(N(CH3)2)5*": [{"step": "Nb(N(CH3)2)5* → Nb(CH3NCH2)(N(CH3)2)4* + H*", "values": "as above"}, {"step": "Nb(N(CH3)2)5* → Nb(N(CH3)2)5(g)", "rev-vdW-DF2": [0.97, 0.97, 8.7, 10.4, 11.5], "r²SCAN+rVV10": [1.0, 1.0, 8.4, 10.1, 11.3], "optB88-vdW": [1.18, 1.18, 6.5, 8.5, 9.9], "RPBE": [-0.63, 0.0, 13.0, 13.1, 13.1], "log10_prefactor": 18.9}, {"step": "Nb(N(CH3)2)5* + H* → Nb(N(CH3)2)4* + HN(CH3)2*", "note": "Its top is the highest of several saddles.", "rev-vdW-DF2": [-1.81, 0.5, 7.2, 8.1, 8.8], "r²SCAN+rVV10": [-2.06, 0.45, 7.7, 8.6, 9.2], "optB88-vdW": [-1.61, 0.53, 6.9, 7.8, 8.5], "RPBE": [-1.13, 0.52, 7.0, 7.9, 8.6], "bonds_at_the_saddle": "Nb–N 2.19 Å, N–H 1.65 Å", "log10_prefactor": 12.5}], "Si2Cl6*": [{"step": "Si2Cl6* → Si2Cl6(g)", "rev-vdW-DF2": [0.52, 0.52, 12.1, 12.9, 13.1], "r²SCAN+rVV10": [0.54, 0.54, 11.9, 12.7, 13.1], "optB88-vdW": [0.67, 0.67, 10.5, 11.6, 12.3], "RPBE": [-0.43, 0.0, 13.0, 13.1, 13.1], "log10_prefactor": 17.5}, {"step": "Si2Cl6* → SiCl2SiCl3* + Cl*", "rev-vdW-DF2": [-1.35, 0.29, 9.2, 9.7, 10.1], "r²SCAN+rVV10": [-1.31, 0.4, 7.9, 8.7, 9.2], "optB88-vdW": [-1.23, 0.33, 8.7, 9.3, 9.7], "RPBE": [-0.79, 0.71, 4.7, 6.0, 6.9], "bonds_at_the_saddle": "Si–Cl 2.21 Å", "log10_prefactor": 12.2}, {"step": "Si2Cl6* → 2 SiCl3*", "values": "as above"}], "H2*": [{"step": "H2* → H2(g)", "values": "as above"}, {"step": "H2* → 2 H*", "values": "as above"}], "N(CH3)2*": [{"step": "N(CH3)2* → CH3NCH2* + H*", "values": "as above"}]}, "the_precursor_alone": {"gases_given_off_less_taken_up_per_nm2": {"H2(g)": 6.3, "HCN(g)": 1.1, "Nb(N(CH3)2)5(g)": -0.53, "CH3NCH2(g)": 0.15, "HN(CH3)2(g)": 0.028, "C2H2(g)": 0.0056}, "left_on_each_nm2": {"Si*": 2.0, "N*": 1.3, "CHC*": 1.3, "C2*": 0.61}, "one_of_its_routes": "3/7 NbSi2(s) + Nb(N(CH3)2)5(g) → 2/7 Nb5Si3(s) + 5 CH3NCH2(g) + 5/2 H2(g)", "steps": [{"step": "Nb(N(CH3)2)5(g) → Nb(N(CH3)2)5*", "values": "as above"}, {"step": "Nb(N(CH3)2)5* → Nb(CH3NCH2)(N(CH3)2)4* + H*", "values": "as above"}, {"step": "Nb(CH3NCH2)(N(CH3)2)4* → Nb(N(CH3)2)4* + CH3NCH2*", "values": "as above"}, {"step": "Nb(N(CH3)2)4* → Nb(N(CH3)2)3* + N(CH3)2*", "values": "as above"}, {"step": "Nb(N(CH3)2)3* → Nb(N(CH3)2)2* + N(CH3)2*", "values": "as above"}, {"step": "Nb(N(CH3)2)2* → Nb(N(CH3)2)* + N(CH3)2*", "values": "as above"}, {"step": "Nb(N(CH3)2)* → Nb* + N(CH3)2*", "values": "as above"}, {"step": "N(CH3)2* → CH3NCH2* + H*", "times": "4", "values": "as above"}, {"step": "CH3NCH2* → CH3NCH2(g)", "times": "5", "rev-vdW-DF2": [1.84, 1.84, -0.5, 2.7, 5.0], "r²SCAN+rVV10": [1.97, 1.97, -1.9, 1.6, 4.0], "optB88-vdW": [1.84, 1.84, -0.5, 2.7, 5.0], "RPBE": [0.87, 0.87, 9.8, 11.3, 12.3], "log10_prefactor": 18.9}, {"step": "2 H* → H2*", "times": "5/2", "values": "as above"}, {"step": "H2* → H2(g)", "times": "5/2", "values": "as above"}, {"step": "Nb* → Nb(s)", "values": "as above"}, {"step": "5/7 NbSi2(s) → 1/7 Nb5Si3(s) + Si*", "times": "2", "reaction_energy_eV": {"rev-vdW-DF2": 0.27, "r²SCAN+rVV10": 0.28, "optB88-vdW": 0.15, "RPBE": 0.23}}, {"step": "1/2 Nb(s) + Si* → 1/2 NbSi2(s)", "times": "2", "values": "as above"}]}, "by_thermodynamics": {"Nb(N(CH3)2)5": {"reaction": "17/4 NbSi2(s) + Nb(N(CH3)2)5(g) → 5/4 Si3N4(s) + 21/4 NbC(s) + 19/4 SiC(s) + 15 H2(g)", "electronic energy, and free energy at 200, 300 and 400 °C with each gas at 1 bar, in eV": {"rev-vdW-DF2": [-7.6, -18.1, -19.61, -21.15], "r²SCAN+rVV10": [-8.09, -18.6, -20.1, -21.64], "optB88-vdW": [-9.09, -19.6, -21.1, -22.64], "RPBE": [-3.12, -13.63, -15.13, -16.67]}}, "Si2Cl6": {"reaction": "Si2Cl6(g) → 1/2 Si(s) + 3/2 SiCl4(g)", "electronic energy, and free energy at 200, 300 and 400 °C with each gas at 1 bar, in eV": {"rev-vdW-DF2": [-0.11, -0.37, -0.41, -0.46], "r²SCAN+rVV10": [-0.16, -0.42, -0.46, -0.51], "optB88-vdW": [-0.07, -0.33, -0.38, -0.42], "RPBE": [-0.11, -0.38, -0.42, -0.47]}}, "H2": "none"}, "decomposition_in_the_gas": {"method": "Single points in Gaussian bases in our DFT code, on PBE0-D3(BJ) structures, for the single steps that a search with the learned potential OrbMol-v2 found likeliest. Saddles have transition-state theory's rates, and bonds that break without one a ceiling, from rejoining at every collision. Surfaces, chains and routes of several steps aren't counted, and can be far faster. Against 5 measured rates of silanes' and aluminium alkyls' eliminations at high pressure, the rates were off by a mean factor of 18.1 in ωB97M-V, 19.8 in PBE0-D3(BJ) and 86.0 in r²SCAN-D4. So ωB97M-V missed our pass mark (tenfold, with differences under 50% off and 85% right in sign). No transition metal's rate was checked, nor the slowing at low pressure. These rates aren't in the simulation.", "Nb(N(CH3)2)5": {"fastest_at_400_°C": "Nb(N(CH3)2)5 → Nb(N(CH3)2)4 + N(CH3)2", "log10 of a ceiling on the calculated channels' forward rate per second at 200, 300 and 400 °C": {"ωB97M-V": [-1.1, 2.0, 4.5], "PBE0-D3(BJ)": [0.4, 2.9, 5.1], "r²SCAN-D4": [0.0, 2.4, 4.3], "ωB97M(2)": [-1.1, 1.4, 3.3]}}, "Si2Cl6": {"fastest_at_400_°C": "Si2Cl6 → SiCl4 + SiCl2", "log10 of the calculated channels' forward rate per second at 200, 300 and 400 °C": {"ωB97M-V": [-7.2, -3.5, -1.0], "PBE0-D3(BJ)": [-7.7, -3.9, -1.3], "r²SCAN-D4": [-7.7, -4.0, -1.3], "ωB97M(2)": [-8.3, -4.4, -1.7], "CCSD(T)": [-8.8, -4.8, -2.1]}}, "H2": {"fastest_at_400_°C": "H2 → 2 H", "log10 of a ceiling on the calculated channels' forward rate per second at 200, 300 and 400 °C": {"ωB97M-V": [-39.8, -31.6, -25.8], "PBE0-D3(BJ)": [-38.0, -30.1, -24.5], "r²SCAN-D4": [-39.4, -31.3, -25.6], "ωB97M(2)": [-39.8, -31.6, -25.8], "CCSD(T)": [-40.2, -31.9, -26.1]}}}}, "simulated_growth": {"about": "Simulated every 25 °C. Growth is the metal's atoms a nm² in the last cycle, and counts from 0.15. That deposit may then still be changing, by tenfold or more. What one reactant deposits otherwise is named at about that share, and etching is a net loss of the metal. Such rates assume an endless supply of gas. Self-limited growth needn't be saturated, since the cycle may clear the residues that stop a reactant by itself. A window is where growth is self-limited, the metal's share of the deposit is within 9 at.% of the film's, the precursor doesn't go on depositing with its residues, and no foreign solid is named. One is named only if it's favoured at the end of every dose (in unlimited growth, of the precursor's), among the elements and the incomplete set of compounds, nearly all binary, that were calculated. The face also has to hold over one atom a nm² of each of its foreign elements, even if only in whole ligands, so a solid may be favoured within a window too. Of several, the one that gains most for each of its atoms is named, though another may be more stable. All four functionals put every checked deposition from a halide, a carbonyl or RuO4 too far uphill, by about half of its enthalpy's mean size, so a lack of growth, or etching, may be false even where they agree.", "doubt": "Any metal from the precursor by itself grows at this compound face's rates, though it would soon cover the face, so such growth may be false. The precursor's carbon has no sink in the model's main runs, so any that stays shuts the face, and limits the growth by assumption. A lack of deposition by the precursor alone, or a window's upper end, is therefore no sign that it's stable. In the other limit, if its carbon can also become graphite with no barrier, which may be too easy, the precursor alone first goes on depositing at 475 °C in rev-vdW-DF2. Near or below the simulated amounts of NH*, N* and Si*, DFT's layers rebuild the face or react, so their saturation is unsure, and a real face may go on reacting.", "rev-vdW-DF2": {"Nb in a cycle": [0, 0, 0, 0.015, 0.07, 0.14, 0.21], "Si in a cycle": [0, 0.0059, 0.015, 0.024, 0.14, 0.28, 0.41], "Nb from the precursor alone, with no sink for its carbon": [0.013, 0, 0, 0, 0.0066, 0.01, 0.029], "Nb from the precursor alone, if its residues can form solids, and its carbon graphite, with no barrier": [0.014, 0, 0.0096, 0, 0, 0.019, 0.055], "still_changing_in_the_last_cycle": "200 °C", "C left in broken ligands by its first dose": [11, 12, 11, 8.0, 5.1, 4.0, 3.8], "at_350_°C_where_the_cycles_give_no_growth": {"left_on_each_nm2": {"Si*": 4.1, "CHC*": 2.0, "Cl*": 0.74, "N*": 0.65}}}, "r²SCAN+rVV10": {"°C": [100, 150, 200, 250, 300, 350, 400], "Nb in a cycle": [0, 0, 0, 0, 0.035, 0.29, 0.52], "Si in a cycle": [0, 0, 0, 0.016, 0.03, 0.2, 0.82], "Nb from the precursor alone, with no sink for its carbon": [0, 0.017, 0, 0, 0.018, 0.02, 0.087], "the same if its residues can form solids": [0, 0.018, 0, 0, 0, 0.025, 0.15], "Nb from the precursor alone, if its residues can form solids, and its carbon graphite, with no barrier": [0, 0.018, 0, 0.012, 0.029, 0.095, 0.21], "still_changing_in_the_last_cycle": "275 °C", "C left in broken ligands by its first dose": [6.9, 12, 13, 13, 13, 9.3, 4.9], "at_300_°C_where_the_cycles_give_no_growth": {"left_on_each_nm2": {"N*": 5.3, "Cl*": 3.4, "H*": 0.67, "SiN(CH3)2*": 0.59}, "most_limiting_step": "Nb(CH3NCH2)(N(CH3)2)4* → Nb(N(CH3)2)4* + CH3NCH2*, in the dose and purge of Nb(N(CH3)2)5. Its barrier on the bare face is 0.64 eV. Made ten times faster both ways, it raises the growth a few cycles later from 0.035 to 0.083, the most of 26 tried that pile up no residue."}}, "optB88-vdW": {"°C": [100, 150, 200, 250, 300, 350, 400], "Nb in a cycle": [0, 0, 0, 0.015, 0.068, 0.17, 0.33], "Si in a cycle": [0, 0, 0.027, 0.02, 0.14, 0.35, 0.59], "Nb from the precursor alone, with no sink for its carbon": [0.014, 0, 0, 0, 0.013, 0.03, 0.11], "the same if its residues can form solids": [0.015, 0, 0, 0, 0.0064, 0.073, 0.19], "Nb from the precursor alone, if its residues can form solids, and its carbon graphite, with no barrier": [0.015, 0, 0.019, 0.0079, 0.02, 0.088, 0.21], "still_changing_in_the_last_cycle": "225 °C", "C left in broken ligands by its first dose": [12, 13, 12, 13, 8.8, 4.7, 3.9], "at_325_°C_where_the_cycles_give_no_growth": {"left_on_each_nm2": {"CHC*": 2.6, "Cl*": 2.6, "Si*": 2.0, "N*": 0.71}, "most_limiting_step": "CH3NCH2* → CH3NCH2(g), in the dose and purge of Si2Cl6. Its barrier on the bare face is 1.84 eV. Made ten times faster both ways, it raises the growth a few cycles later from 0.11 to 0.23, the most of 29 tried that pile up no residue."}}, "RPBE": {"°C": [100, 150, 200, 250, 300, 350, 400], "Nb in a cycle": [0, 0, 0, 0, 0, 0, 0], "Si in a cycle": [0, 0, 0, 0, 0, 0, 0], "Nb from the precursor alone, with no sink for its carbon": [0, 0, 0, 0, 0, 0, 0], "Nb from the precursor alone, if its residues can form solids, and its carbon graphite, with no barrier": [0, 0, 0, 0, 0, 0, 0], "C left in broken ligands by its first dose": [0, 0, 0, 0, 0, 0, 0], "at_400_°C_where_the_cycles_give_no_growth": {"left_on_each_nm2": {"Si*": 2.0}}}, "rev-vdW-DF2, if every adsorbate crowds every other": {"50 to 100 °C": "no growth of NbSi2, with solid Si3N4 favoured", "125 to 175 °C": "no growth of NbSi2, with solid NbC favoured", "200 to 275 °C": "no growth of NbSi2, with solid Si3N4 favoured", "300 to 400 °C": "no growth of NbSi2, with solid C favoured", "425 °C": "unlimited growth, with solid C favoured", "450 to 475 °C": "unlimited growth, off the film's composition, with solid C favoured", "500 °C": "unlimited growth, off the film's composition, with solid Nb6C5 favoured", "525 °C": "no growth of NbSi2", "550 to 575 °C": "unlimited growth, off the film's composition", "600 to 650 °C": "unlimited growth, off the film's composition, with solid Nb6C5 favoured"}, "rev-vdW-DF2, if a metal atom can join or leave the film with one halogen, as at a kink": {"50 to 75 °C": "no growth of NbSi2, with solid Si3N4 favoured", "100 to 200 °C": "no growth of NbSi2, with solid C favoured", "225 to 250 °C": "no growth of NbSi2, with solid Si3N4 favoured", "275 to 350 °C": "no growth of NbSi2, with solid C favoured", "375 to 450 °C": "self-limited growth, with solid C favoured", "475 °C": "self-limited growth, with solid C favoured; the precursor by itself deposits more if its residues can form NbC", "500 °C": "unlimited growth, off the film's composition, with solid C favoured; the precursor by itself deposits more if its residues can form NbC", "525 °C": "unlimited growth, off the film's composition, with solid NbC favoured; the precursor by itself deposits more if its residues can form NbC", "550 to 575 °C": "unlimited growth, off the film's composition, with solid Nb6C5 favoured; the precursor by itself deposits more if its residues can form NbC", "600 to 650 °C": "unlimited growth, off the film's composition, with solid NbC favoured; the precursor by itself deposits more if its residues can form NbC"}}, "one_simulated_cycle": {"about": "Only the largest amounts are given.", "doses": [{"dose": "Nb(N(CH3)2)5", "gases_given_off_less_taken_up": {"H2(g)": 2.2, "HCN(g)": 0.61, "Nb(N(CH3)2)5(g)": -0.21, "CH3NCH2(g)": 0.16, "C2H2(g)": 0.011, "HCl(g)": 0.0058}, "left_after_its_purge": {"Si*": 4.2, "CHC*": 2.0, "C2*": 0.76, "N*": 0.3, "Cl*": 0.051}, "change_in_solids": {"NbSi2(s)": 0.21}}, {"dose": "Si2Cl6", "gases_given_off_less_taken_up": {"Si2Cl6(g)": -0.27, "H2(g)": 0.13, "HCN(g)": 0.12, "SiCl2(g)": 0.12, "HCl(g)": 0.074}, "left_after_its_purge": {"Si*": 4.0, "CHC*": 1.6, "C2*": 1.2, "Cl*": 0.82, "SiCl*": 0.53, "N*": 0.18}, "change_in_solids": {}}, {"dose": "H2", "gases_given_off_less_taken_up": {"H2(g)": -1.6, "HCl(g)": 1.3, "C2H4(g)": 0.35, "HCN(g)": 0.14, "C2H2(g)": 0.066, "CH4(g)": 0.018}, "left_after_its_purge": {"Si*": 4.6, "CHC*": 1.6, "C2*": 0.58, "CH*": 0.1, "Cl*": 0.052}, "change_in_solids": {}}]}, "simulated_window_up_to_400_°C": {"rev-vdW-DF2": "none", "r²SCAN+rVV10": "none", "optB88-vdW": "none", "RPBE": "none", "agreement": "No functional has one.", "rev-vdW-DF2, if every adsorbate crowds every other": "none", "rev-vdW-DF2, if a metal atom can join or leave the film with one halogen, as at a kink": "none", "self-limited growth, without the window's other conditions": {"rev-vdW-DF2": "375 to 400 °C", "r²SCAN+rVV10": "325 to 400 °C", "optB88-vdW": "350 °C", "RPBE": "none"}}}